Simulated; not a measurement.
{"material": "amorphous Ta₄₁Zr₂₉Hf₂₄Y₆ oxide", "family": "amorphous high-κ oxides", "design": {"base": "Ta", "second": "Zr", "second_percent": 29, "third": "Y", "third_percent": 6, "fourth": "Hf", "fourth_percent": 24, "nitrogen": 0}, "nominal_atomic_percent": {"Hf": 7.56, "O": 68.5, "Ta": 12.91, "Y": 1.89, "Zr": 9.13}, "method": "One cell of this glass, which learned potentials quenched from the melt and DFT then relaxed. One cell's values scatter about the glass's. Springs kept the hot anions from pairing. So fast a quench leaves more disorder than a real glass has, and the composition may really crystallise or unmix. VASP then calculated the cells in r²SCAN+rVV10 at one k-point, without spin. A cell counts as relaxed if no force is over 0.15 eV/Å. A learned potential proposes how the ions follow a strain or a field, and directions in which it slides are pinned. That can leave one cell's modulus a fifth too high. The moduli are Voigt's averages, an upper bound. Neighbours are counted within 1.32 times the cation's usual distance to its three nearest anions, and their means are over the cations. The mean bond length averages each kind of bond's median. The formation energy is from the elements' crystals and molecules, whose runs had their own cutoff and k-meshes, with no correction. The electrons' responses are plain r²SCAN's. The spectrum is of independent electrons on a finer mesh, with the empty bands raised by HSE06's shift. Tauc's line is fitted where α is 30,000 to 200,000 per cm, and no gap is given where it ends well below the cells' lowest transitions. The index is at 633 nm, from ε∞ in a finite field, with that spectrum's dispersion.", "check_against_measurements": {"summary": "Against measurements on dense films and bulk glasses of oxides and oxynitrides, this method's mean error, and its root-mean-square error in a change, were: density 1% low and 5% (45 cases); Young's modulus 18% low and 21% (29 cases); index 1% high and 3% (34 cases); dielectric constant κ 3% low and 37% (76 cases); Tauc gap 13% low and 23% (31 cases, and 1 with no value). Over amorphous materials of all sorts, they were 1% high and 2% for 50 bond lengths, and 1% high and 13% for 53 coordination numbers. No formation energy or thermal conductivity was compared.", "properties": {"density": {"bar": "met", "least_change_taken_as_resolved": "12%"}, "Young's modulus": {"bar": "missed, with an error in a change of 21% (23% among films), against a bar of 11% and 64% for predicting no change", "least_change_taken_as_resolved": "26%"}, "refractive index": {"bar": "missed, with an error in a change of 4.1% among films, against a bar of 3.5% and 19% for predicting no change", "least_change_taken_as_resolved": "7%"}, "dielectric constant κ": {"bar": "missed, with an error in a change of 37% (45% among films), against a bar of 15% and 90% for predicting no change", "least_change_taken_as_resolved": "57%"}, "Tauc gap": {"bar": "missed, with an error in a change of 23%, against a bar of 9% and 39% for predicting no change", "least_change_taken_as_resolved": "26%"}, "mean bond length": {"bar": "missed, with an error in a change of 2.7% among films, against a bar of 2% and 22% for predicting no change", "least_change_taken_as_resolved": "4%"}, "mean coordination number": {"bar": "missed, with an error in a change of 13% (15% among films), against a bar of 10% and 69% for predicting no change", "least_change_taken_as_resolved": "17%"}}}, "atoms_in_the_cell": {"Hf": 8, "O": 67, "Ta": 12, "Y": 2, "Zr": 9}, "density_g_per_cm3": 7.483, "youngs_modulus_gpa": 126.028, "mean_coordination": 6.258, "mean_bond_length_angstrom": 2.094, "formation_energy_ev_per_atom": -3.428, "static_dielectric_constant": 21.083, "refractive_index": 2.131, "tauc_gap_ev": 5.028, "bulk_modulus_gpa": 99.665, "shear_modulus_gpa": 48.877, "electronic_dielectric_constant": 4.378, "hse06_gap_between_levels_at_gamma_ev": 4.955, "failures": [], "structure_from_the_learned_potential": {"cubic_cell_side_angstrom": 10.919, "positions_angstrom": {"Hf": [[9.882, 8.577, 2.76], [10.629, 3.002, 0.656], [2.524, 10.129, 8.164], [2.294, 3.22, 2.802], [7.595, 3.67, 2.063], [4.747, 5.714, 1.053], [4.52, 1.228, 4.174], [5.226, 9.202, 9.994]], "O": [[6.96, 4.551, 3.686], [3.745, 2.224, 10.487], [6.024, 6.942, 4.795], [3.631, 1.746, 2.316], [9.749, 1.34, 7.404], [6.462, 1.352, 5.108], [8.215, 3.567, 7.776], [9.504, 5.56, 6.567], [8.465, 7.408, 1.831], [1.663, 0.995, 7.85], [0.759, 7.835, 2.249], [0.652, 2.035, 2.171], [0.087, 10.483, 3.119], [4.44, 10.667, 8.583], [5.467, 7.343, 0.01], [4.27, 4.454, 2.655], [5.745, 10.607, 3.094], [2.964, 3.414, 7.923], [0.876, 10.015, 9.334], [6.514, 3.168, 0.29], [8.368, 10.112, 2.367], [6.724, 5.564, 1.342], [1.294, 5.177, 9.428], [5.568, 4.075, 5.745], [7.268, 8.998, 10.807], [0.54, 3.76, 6.724], [4.132, 0.781, 6.238], [1.877, 9.189, 6.56], [9.21, 10.192, 9.395], [1.566, 5.245, 3.245], [3.331, 8.453, 9.384], [7.206, 5.595, 9.768], [10.503, 8.811, 4.833], [4.357, 8.348, 6.254], [6.262, 9.116, 8.124], [9.307, 3.132, 4.943], [6.272, 9.702, 5.584], [2.531, 8.021, 4.199], [8.814, 0.537, 4.798], [0.698, 2.65, 9.649], [3.791, 5.006, 10.215], [4.621, 10.453, 0.415], [0.867, 3.124, 4.337], [8.098, 7.915, 6.289], [9.887, 1.124, 0.056], [0.819, 6.424, 5.894], [9.178, 3.653, 10.147], [4.351, 6.948, 2.741], [5.656, 3.529, 8.564], [5.832, 6.296, 7.586], [3.291, 10.513, 4.039], [3.254, 2.737, 4.694], [3.138, 6.274, 7.962], [1.751, 3.777, 0.79], [9.779, 6.533, 4.176], [9.131, 7.104, 10.045], [2.824, 6.673, 0.828], [6.943, 1.035, 7.693], [0.905, 0.81, 5.312], [7.04, 0.652, 0.335], [8.672, 1.827, 2.53], [6.203, 2.077, 2.685], [10.424, 8.035, 7.796], [3.666, 5.63, 5.42], [9.523, 4.15, 1.844], [0.944, 7.577, 10.179], [10.018, 9.17, 0.665]], "Ta": [[10.328, 8.54, 9.647], [8.586, 10.576, 0.367], [7.555, 7.076, 0.263], [2.237, 6.856, 2.682], [5.309, 5.232, 4.278], [6.233, 7.824, 6.651], [7.27, 3.813, 9.494], [2.504, 6.645, 9.784], [5.663, 10.857, 7.005], [2.523, 3.45, 9.867], [7.432, 0.617, 3.45], [9.872, 7.409, 6.017]], "Y": [[4.79, 8.818, 3.998], [10.284, 4.55, 8.354]], "Zr": [[1.396, 9.945, 4.56], [10.729, 0.835, 8.976], [5.124, 1.391, 0.887], [4.574, 4.685, 7.38], [10.595, 4.77, 4.935], [10.45, 1.534, 3.84], [2.62, 7.168, 6.214], [8.202, 2.078, 6.375], [1.892, 2.393, 6.26]]}}, "structure_relaxed_by_dft": {"cubic_cell_side_angstrom": 10.796, "positions_angstrom": {"Hf": [[9.792, 8.477, 2.699], [10.477, 2.904, 0.821], [2.589, 10.118, 7.926], [2.273, 3.236, 2.826], [7.607, 3.63, 2.014], [4.812, 5.364, 0.887], [4.44, 1.239, 4.233], [5.128, 9.067, 9.875]], "O": [[7.026, 4.637, 3.611], [3.494, 2.084, 10.354], [6.075, 6.913, 4.762], [3.618, 1.754, 2.36], [9.692, 1.118, 7.16], [6.337, 1.303, 5.176], [8.421, 3.344, 8.093], [9.188, 5.495, 6.173], [8.357, 7.397, 1.732], [1.656, 1.107, 7.863], [0.876, 7.846, 2.248], [0.746, 1.938, 2.195], [0.037, 10.383, 3.037], [4.454, 10.602, 8.561], [5.396, 7.131, 10.676], [4.229, 4.381, 2.631], [5.665, 10.572, 3.035], [2.899, 3.42, 7.787], [0.865, 9.858, 9.036], [5.891, 3.385, 0.388], [8.213, 10.009, 2.275], [6.769, 5.509, 1.295], [1.225, 5.183, 9.295], [5.573, 4.009, 5.622], [7.136, 8.928, 10.655], [0.355, 3.716, 6.763], [3.991, 0.631, 6.254], [1.822, 9.086, 6.417], [9.1, 10.032, 9.235], [1.542, 5.223, 3.156], [3.254, 8.394, 9.186], [7.171, 5.414, 9.577], [10.372, 8.798, 4.801], [4.323, 8.284, 6.235], [6.21, 9.037, 8.052], [9.098, 3.044, 4.88], [6.277, 9.58, 5.502], [2.616, 7.932, 4.134], [8.683, 0.507, 4.762], [0.439, 2.748, 9.6], [3.719, 4.854, 9.954], [4.546, 10.273, 0.476], [0.806, 3.164, 4.321], [8.115, 7.954, 6.447], [9.817, 1.047, 0.047], [0.766, 6.268, 5.637], [8.585, 3.475, 0.105], [4.438, 6.81, 2.701], [5.635, 3.385, 8.372], [5.798, 6.202, 7.539], [3.296, 10.398, 3.975], [3.197, 2.759, 4.715], [3.084, 6.193, 7.826], [1.689, 3.757, 0.8], [9.581, 6.69, 3.944], [9.061, 6.957, 9.879], [2.931, 6.471, 0.778], [6.928, 1.015, 7.722], [0.962, 0.791, 5.222], [6.954, 0.841, 0.197], [8.678, 1.766, 2.413], [6.235, 2.148, 2.693], [10.482, 7.505, 7.775], [3.703, 5.607, 5.341], [9.671, 4.116, 2.384], [1.0, 7.538, 10.254], [9.92, 9.072, 0.603]], "Ta": [[10.306, 8.433, 9.553], [8.426, 10.477, 0.302], [7.47, 6.983, 0.183], [2.336, 6.774, 2.595], [5.332, 5.214, 4.168], [6.221, 7.724, 6.588], [7.094, 3.622, 9.511], [2.508, 6.581, 9.655], [5.668, 10.729, 6.945], [2.345, 3.384, 9.709], [7.355, 0.638, 3.398], [9.805, 7.346, 5.909]], "Y": [[4.81, 8.712, 3.932], [10.085, 4.917, 8.126]], "Zr": [[1.413, 9.807, 4.418], [10.586, 0.835, 8.832], [4.954, 1.373, 0.881], [4.526, 4.63, 7.241], [10.211, 4.762, 4.465], [10.343, 1.5, 3.838], [2.542, 7.091, 6.109], [8.151, 2.04, 6.385], [1.742, 2.483, 6.231]]}}, "run_times": ["melt and quench on the learned potential PET-MAD-S 1.6 (with VASP's single points, to correct its pressure), 6 runs (98 to 102 atoms): 6,001 to 6,457 s each on 4 vCPUs (AMD EPYC).", "r²SCAN+rVV10 relaxation in VASP, 6 runs (98 to 102 atoms): 452 to 2,292 s each on 16 vCPUs (AMD EPYC).", "r²SCAN response to a field in VASP, 4 runs (98 to 102 atoms): 874 to 2,245 s each on 16 vCPUs (AMD EPYC, Intel Xeon).", "r²SCAN+rVV10 force constants in VASP, 4 runs (98 to 102 atoms): 384 to 741 s each on 16 vCPUs (AMD EPYC, Intel Xeon).", "r²SCAN+rVV10 elastic constants in VASP, 6 runs (98 to 102 atoms): 531 to 1,537 s each on 16 vCPUs (AMD EPYC).", "HSE06 levels in VASP, 4 runs (98 to 102 atoms): 188 to 334 s each on 16 vCPUs (AMD EPYC, Intel Xeon).", "r²SCAN optical spectrum in VASP, 4 runs (98 to 102 atoms): 578 to 980 s each on 16 vCPUs (AMD EPYC, Intel Xeon)."]}